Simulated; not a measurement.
{"formula": "NiPt3", "space_group": "R-3m", "property": "Bader charges", "method": {"name": "r²SCAN, with Bader's analysis of the density", "program": "our DFT code", "known_error": "In our tests on over 100 crystals, our DFT code's and VASP's mean charges of an element differed by 0.01 e in the median, and by about 0.3 e at most, in perchlorates, where our DFT code's match a calculation with all the electrons."}, "notes": ["Sites are numbered by element in the order of the structure's list, and are given only where an element's atoms differ by 0.05 e or more.", "A Bader charge is not an oxidation state: in a salt it's usually smaller, and in an alloy it also counts how the atoms share the space.", "Our own script averages the atoms' charges, and gives any maximum of the density on a bond between two like atoms of a non-metal or metalloid to those atoms.", "Electrons between the atoms, as in an electride, count as an atom's unless the density has a maximum there.", "The values leave out spin–orbit coupling.", "The remaining notes are on the crystal's structure and ground state.", "r²SCAN can give a metal moments that are too large, or that the real one lacks, and can choose the wrong order."], "caution": "The crystal's structure or ground state is in some doubt; see the notes after the results.", "structure": {"cell": {"a": 2.737, "c": 26.672}, "sites": [["Ni", "3a", 0, 0, 0], ["Pt", "3b", 0, 0, 0.5], ["Pt", "6c", 0, 0, 0.2565]], "relaxed_in": "r²SCAN", "starting_structure": "a calculated one from the Alexandria database"}, "values": {"mean_charges_e": {"Ni": 0.48, "Pt": -0.16}, "charges_of_unlike_sites_e": {"Pt1": -0.06, "Pt2": -0.21}, "mean_basin_volumes_Å3": {"Ni": 10.3, "Pt": 15.8}}, "ground_state": {"method": "r²SCAN", "program": "our DFT code", "energy_above_hull_meV_per_atom": 3, "magnetic_order": "ferromagnetic", "kind_of_order_is_decided_in_this_method": false}, "notes_on_the_results": {"notes": ["The remaining notes are on the crystal's structure and ground state.", "The magnetic order is undecided, since the lowest states are too close to rank with confidence."]}, "run_times": {"this_property": ["Our DFT code, r²SCAN single point with Bader charges (4 atoms, 3,456 k-points, spin-polarised): 62 s on 4 vCPUs (AMD EPYC)."]}}